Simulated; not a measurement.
{"step": "Co(CH2CHCH2)* → Co(CH2CHCH)* + H*", "face": "CoSi₂(111)", "about": "Part of a network of reactions for the thermal atomic layer deposition of CoSi2 on itself. The slab was cut from the crystal at rev-vdW-DF2's lattice (a = 5.349 Å), and is 10.7 Å thick, with its lowest 50% of atoms held and Si outermost. In rev-vdW-DF2 it had the lowest surface energy of 18 endings of 9 low-index faces that aren't polar, each in its smallest cell, at chemical potentials midway between those of the film's equilibria with its two neighbouring solids. In rev-vdW-DF2's tests of this slab with Cl, CO and an adatom, a finer k-mesh than the energies' moved an energy of adsorption by up to 0.02 eV (1.6%), a wider cell (where the site was the same) by 0.01 eV (1.2%), and more held layers by 0.09 eV (7.5%), where the percentages are of those energies' mean size.", "method": "Plane-wave PAW DFT in our DFT code. rev-vdW-DF2 made the structures and vibrations, from starts that learned potentials proposed, and r²SCAN+rVV10, optB88-vdW and RPBE are single points on those structures. optB88-vdW is close kin to rev-vdW-DF2, so their agreement shows little, and RPBE has no dispersion, so it binds large fragments too weakly. A star marks what is adsorbed. Each fragment is alone in its cell on a clean face, where a film that grows is crowded and rough. Energies are electronic, with no zero-point energy unless they say so. The slab is Co36Si72, with its lowest 54 atoms held, in a cell of 1.12 nm² by 27.5 Å, with a dipole correction. Its k-mesh is 2×2 shifted for structures and 3×3 shifted for energies, which are extrapolated from a Gaussian smearing of 0.2 eV. Each energy had a search for lower electronic states. rev-vdW-DF2's also tested for a magnet, and the other methods have spin only where it found one. Wavenumbers are with the slab held still, so by the reduced mass the stretch of a bond to one of its atoms is too low, by up to about half where that atom is much the lighter. Reactants and products are each at their lowest found, and apart, from runs that aren't among those timed here. Atoms count as bonded within 1.22 times the sum of their covalent radii plus 0.1 Å, and hollows of different stacking aren't told apart.", "search": "The learned potential PET-MAD began 18 scans and 40 guesses with the bonds half made, and refined the lowest, which it also tried at 24 other places. Another learned potential climbed from 32 copies of the lowest tops. DFT tried 4 of the lowest paths, and a lower one may exist. Moves between sites and conformers are taken to be faster than the step. One calculator jumped between all these structures, which is the likely cause of any warning on its trajectory's energy.", "known_errors": ["Against 15 barriers of small molecules on Ru, Rh, Ir and NiAl, derived from measurements (three are those of functionals that match molecular beams, one of them RPBE), the mean absolute error was 0.41 eV (46% of the mean size) in rev-vdW-DF2, 0.50 (55%) in r²SCAN+rVV10, 0.35 (39%) in optB88-vdW and 0.16 (18%) in RPBE. On average rev-vdW-DF2 put the 7 from the gas 0.56 eV (77%) too low, the 5 splittings on the surface 0.29 eV (31%) too low and the 3 recombinations 0.28 eV (22%) too high. In rev-vdW-DF2, 29 differences between them of over 0.2 eV (0.87 on average) were 58% off, and 86% had the right sign. So rev-vdW-DF2 missed our pass mark (0.2 eV and 25%, with differences under 50% off and 85% right in sign). RPBE met it. Trends between faces are barely tested. No measured case had a halogen, a precursor or a large ligand, or was on Mo or a silicide.", "In all 26 whole reactions that were checked against tabulated enthalpies (of metal halides, carbonyls and RuO₄), all four methods put the way from the gaseous precursor to the film too far uphill, by a mean 1.6 to 1.9 eV a molecule (47% to 57% of the mean size). Their spread doesn't show this error, and how it's shared among the steps is unknown.", "A random 162 steps were searched again on PET-MAD alone, about three times as hard and from another seed. In rev-vdW-DF2 its top was over 0.1 eV lower (about 14% of a typical barrier) in 24, and that much higher in 11. Only 10 of the lower ones were converged saddles that lead to the products, and those were at most 0.5 eV lower.", "As a test of the program alone, VASP made r²SCAN+rVV10 single points on the same structures for 1099 steps of smaller fragments without spin. Its barriers differed from our DFT code's by a mean 0.004 eV (0.6% of their mean size), and by at most 0.03."], "outcome": "The top is a saddle that was converged on DFT's forces, with a negative curvature along its mode. DFT relaxations from its two sides gave the structures before and after it. Those could stop at 0.05 eV/Å, so either may be a shelf and no true minimum.", "top_above_the_reactants_eV": {"rev-vdW-DF2": 1.24, "r²SCAN+rVV10": 1.18, "optB88-vdW": 1.31, "RPBE": 1.46, "range": "0.28 eV, 22% of their mean size (0.13 eV without RPBE)"}, "reaction_energy_eV": {"rev-vdW-DF2": 0.45, "r²SCAN+rVV10": 0.33, "optB88-vdW": 0.49, "RPBE": 0.57, "range": "0.24 eV, 52% of their mean size (0.16 eV without RPBE)", "signs": "agree"}, "rates": {"about": "By transition-state theory, at kT/h over the highest in free energy of the top and the two sides, with no tunnelling, diffusion or count of equivalent paths. Where two fragments meet, a constant is per site, and is to be multiplied by both coverages. The adsorbate's atoms vibrate harmonically on a rigid slab, with imaginary modes and those under 50 cm⁻¹ raised to that, which understates the entropy of what is loosely bound.", "°C": [200, 300, 400], "forward": {"rev-vdW-DF2_zero_point_change_to_the_top_eV": -0.16, "rev-vdW-DF2_prefactor_over_the_top_at_300_°C_per_s": "7.1e+11", "log10_rate_constant_per_s": {"rev-vdW-DF2": [0.3, 2.3, 3.8], "r²SCAN+rVV10": [0.9, 2.8, 4.2], "optB88-vdW": [-0.5, 1.7, 3.2], "RPBE": [-2.1, 0.3, 2.1], "range": [3.0, 2.5, 2.1], "range_without_RPBE": [1.4, 1.1, 1.0]}}, "backward": {"rev-vdW-DF2_zero_point_change_to_the_top_eV": -0.03, "rev-vdW-DF2_prefactor_over_the_top_at_300_°C_per_s": "4.2e+12", "log10_rate_constant_per_s": {"rev-vdW-DF2": [4.6, 6.0, 7.0], "r²SCAN+rVV10": [3.8, 5.4, 6.5], "optB88-vdW": [4.2, 5.7, 6.8], "RPBE": [3.3, 5.0, 6.1], "range": [1.3, 1.0, 0.9], "range_without_RPBE": [0.8, 0.6, 0.5]}}}, "in_rev-vdW-DF2": {"apart": {"Co(CH2CHCH2)*": "Co to 3 Co and 4 Si", "Co(CH2CHCH)*": "Co to 3 Co and 4 Si; C to 1 Si", "H*": "H to 1 Co and 1 Si"}, "along_the_path": {"before": {"eV_against_the_top_on_the_structures_mesh": -1.25, "parting_C2–H3_Å": 1.09, "bonded": "Co to 3 Co and 4 Si"}, "top": {"eV_against_the_top_on_the_structures_mesh": 0.0, "parting_C2–H3_Å": 1.59, "bonded": "Co to 3 Co and 4 Si; C to 1 Co and 1 Si; H to 1 Co"}, "after": {"eV_against_the_top_on_the_structures_mesh": -0.62, "parting_C2–H3_Å": 2.61, "bonded": "Co to 3 Co and 4 Si; C to 1 Si; H to 1 Co and 1 Si"}}, "at_the_top": {"bonds_to_the_slab_Å": {"Co1–Si(s)": [2.23, 2.25, 2.27, 2.66], "Co1–Co(s)": [2.43, 2.63, 2.63], "C2–Si(s)": [1.87], "C2–Co(s)": [2.27], "H3–Co(s)": [1.57]}, "own_bonds_Å": {"C2–H4": 1.1, "Co1–C5": 2.05, "C2–C5": 1.47, "C5–H6": 1.1, "Co1–C7": 2.07, "C5–C7": 1.41, "C7–H8": 1.09, "C7–H9": 1.09}, "bader_charge_e": -1.04, "bader_charges_e": {"Co1": -0.08, "C2": -0.77, "H3": -0.14, "H4": 0.06, "C5": -0.1, "H6": 0.04, "C7": -0.13, "H8": 0.04, "H9": 0.04}, "work_function_eV": {"clean": 5.15, "with_it": 4.58}, "d_band_centre_of_the_bonded_atoms_when_clean_eV": -1.26, "largest_move_of_a_slab_atom_Å": 0.27, "wavenumbers_cm-1": "834i 123 150 192 205 232 299 386 434 492 595 704 731 852 899 929 969 1063 1170 1211 1366 1462 1658 2927 3013 3033 3117", "structure_Å": "Co1 0.00 0.00 0.74; C2 1.10 -2.13 1.55; H3 2.52 -1.68 1.01; H4 1.70 -2.95 1.99; C5 0.70 -0.99 2.39; H6 1.48 -0.46 2.95; C7 -0.64 -0.64 2.60; H8 -1.44 -1.37 2.45; H9 -0.87 0.18 3.28; Si(s) 0.09 -0.32 -1.49; Co(s) 0.04 1.96 -0.70; Co(s) 1.93 -1.37 -0.41; Co(s) -1.79 -1.35 -0.64; Si(s) -1.92 0.93 0.12; Si(s) -0.04 -2.59 0.14; Si(s) 1.96 0.99 0.15"}}, "run_times": ["a search for a fragment's poses with the learned potential PET-MAD (117 atoms): 966 s on 16 vCPUs (AMD EPYC).", "a search for a step's saddles with the learned potential PET-MAD (117 atoms): 1,553 s on 16 vCPUs (AMD EPYC).", "rev-vdW-DF2 search for a saddle and its ends in our DFT code, with the learned potential PET-MAD choosing the steps, 2 runs (117 atoms): 646 to 1,489 s each on 16 vCPUs (AMD EPYC).", "rev-vdW-DF2 relaxation of a slab in our DFT code (108 atoms): 32 s on 16 vCPUs (AMD EPYC).", "rev-vdW-DF2 single point on a slab in our DFT code, with a search for lower electronic states, 3 runs (108 to 117 atoms): 19 to 431 s each on 16 vCPUs (AMD EPYC).", "r²SCAN+rVV10 single point on a slab in our DFT code, with a search for lower electronic states, 2 runs (108 to 117 atoms): 115 to 225 s each on 16 vCPUs (AMD EPYC).", "optB88-vdW single point on a slab in our DFT code, with a search for lower electronic states, 2 runs (108 to 117 atoms): 45 to 83 s each on 16 vCPUs (AMD EPYC).", "RPBE single point on a slab in our DFT code, with a search for lower electronic states, 2 runs (108 to 117 atoms): 34 to 61 s each on 16 vCPUs (AMD EPYC).", "searches for saddles and their ends with a learned potential, and not DFT (117 atoms): 22 s on one shared H100.", "rev-vdW-DF2 force constants of an adsorbate by finite differences in our DFT code, 2 runs (117 atoms): 513 to 586 s each on 16 vCPUs (AMD EPYC)."]}